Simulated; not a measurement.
{"formula": "TlSrMnCl5", "space_group": "C2/c", "property": "electric field gradients and quadrupole couplings", "method": {"name": "r²SCAN+U+rVV10 (U = 1.7 eV on Mn)", "program": "dft", "known_error": "In our tests on 74 crystals, none a known magnet or with a U, 83 quadrupole couplings lay typically 10% from the measured ones, but small ones can be far off, and in four salts with nearly degenerate d orbitals Fe's Mössbauer splittings were mostly 1.6 to 3 times too large."}, "notes": ["The gradients are for atoms at rest. Vzz is the tensor's principal value of largest size. A coupling is the size of eQVzz/h, for the isotope's tabulated quadrupole moment Q (Stone, IAEA, INDC(NDS)-0833, 2021). A site's number counts its element's sites in the structure's order.", "Spin–orbit coupling is left out, which can move the gradients at and beside Tl. In our tests it moved some heavy elements' by next to nothing, and Bi's in Bi₂Se₃ by over half.", "We haven't compared a gradient at Tl with measurement, so the known error doesn't cover it.", "The gradients are those of the magnetic state, whose order, uneven filling of the orbitals or slight distortion can give a site a gradient or an asymmetry that the structure's symmetry forbids. Where it makes a site's atoms differ, the largest is given. An NQR line leaves out the hyperfine field of that order, which would split it.", "The remaining notes are on the crystal's structure and ground state.", "In our tests on five chlorides and bromides, the gap in r²SCAN with a U was up to 1.5 eV too narrow.", "With spin–orbit coupling a gap in r²SCAN+U+rVV10 is usually too narrow, so it needn't be nearer the real one than the gap without.", "r²SCAN+U+rVV10 can choose the wrong magnetic order, or give one to a crystal that really has none."], "caution": "Some of these results are doubtful; see the notes after them.", "structure": {"cell": {"a": 8.912, "b": 12.336, "c": 9.767, "beta": 111.52}, "sites": [["Tl", "4e", 0, 0.3513, 0.25], ["Sr", "4a", 0, 0, 0], ["Mn", "4e", 0, 0.6799, 0.25], ["Cl", "4e", 0, 0.1075, 0.25], ["Cl", "8f", 0.1306, 0.2076, 0.631], ["Cl", "8f", 0.1705, 0.4289, 0.9474]], "relaxed_in": "r²SCAN+U+rVV10 (U = 1.7 eV on Mn)", "starting_structure": "a calculated one from the Alexandria database"}, "values": {"sites": {"Tl": {"Vzz_1e21_V_per_m2": 14.0, "asymmetry": 0.34}, "Sr": {"Vzz_1e21_V_per_m2": -5.69, "asymmetry": 0.06, "isotope": "87Sr", "quadrupole_coupling_size_MHz": 42.0, "highest_NQR_line_MHz": 6.99}, "Mn": {"Vzz_1e21_V_per_m2": 1.73, "asymmetry": 0.85, "isotope": "55Mn", "quadrupole_coupling_size_MHz": 13.8, "highest_NQR_line_MHz": 3.74}, "Cl1": {"Vzz_1e21_V_per_m2": -2.93, "asymmetry": 0.78, "Vzz_axis": "at 81° to its shortest bond (to Sr)", "isotope": "35Cl", "quadrupole_coupling_size_MHz": 5.8, "highest_NQR_line_MHz": 3.18}, "Cl2": {"Vzz_1e21_V_per_m2": 6.45, "asymmetry": 0.28, "Vzz_axis": "towards a neighbouring Mn", "isotope": "35Cl", "quadrupole_coupling_size_MHz": 12.7, "highest_NQR_line_MHz": 6.45}, "Cl3": {"Vzz_1e21_V_per_m2": 6.34, "asymmetry": 0.09, "Vzz_axis": "towards a neighbouring Mn", "isotope": "35Cl", "quadrupole_coupling_size_MHz": 12.5, "highest_NQR_line_MHz": 6.27}}}, "ground_state": {"method": "r²SCAN+U+rVV10", "program": "dft", "energy_above_hull_meV_per_atom": 99, "magnetic_order": "antiferromagnetic", "kind_of_order_is_decided_in_this_method": false}, "notes_on_the_results": {"notes": ["By Löwdin's projections, Cl1's p orbital along the axis of Vzz holds 1.88 electrons, and the two across it 1.81 each on average; Cl2's p orbital along the axis of Vzz holds 1.80 electrons, and the two across it 1.88 each on average; Cl3's p orbital along the axis of Vzz holds 1.81 electrons, and the two across it 1.88 each on average. These counts move charge from anions to cations, so they compare only between sites with like neighbours, and to about 0.03 electron. In our tests an imbalance of under 0.2 electron followed the gradient poorly.", "Where the asymmetry is near 1, Vzz's sign and axis say little.", "The remaining notes are on the crystal's structure and ground state.", "The magnetic order is undecided, since the lowest states are too close to rank with confidence.", "The gap depends on the order: in r²SCAN+U+rVV10 and on the same k-points, another state, with a net moment of 5.0 μB per formula unit, has a gap that is 0.05 eV narrower."]}, "run_times": {"this_property": ["r²SCAN+U+rVV10 single point with electric field gradients (16 atoms, 84 k-points, spin-polarised): 42 s on 16 vCPUs (AMD EPYC).", "r²SCAN+U+rVV10 single point (16 atoms, 84 k-points, spin-polarised): 96 s on 16 vCPUs (Intel Xeon).", "Together these used 37 vCPU-minutes."]}}